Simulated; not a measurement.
{"formula": "Ag2ScInO4", "space_group": "P-3m1", "property": "infrared spectrum", "method": {"name": "r²SCAN, from the harmonic vibrations at Γ and the Born charges", "program": "dft", "known_error": "In our tests of r²SCAN on 200 measured infrared and Raman lines of 41 crystals, half of the frequencies were within 1.6% and nine in ten within 7%, soft ones worst, but no intensity was compared with a measurement."}, "notes": ["By symmetry, the optical modes are 3A1g + 3Eg, seen in Raman spectra alone; and 4A2u + 4Eu, seen in infrared spectra alone.", "Only a few kinds of bond are examined in naming a mode's motion, so it may also stretch others.", "The lines are at their harmonic, transverse frequencies. Stability away from Γ wasn't calculated. Intensities are areas, averaged over directions and for a mole of the formula as it's written. A relative one has the largest as 100, and is null where symmetry forbids the line. Brackets give the direction of the field that is absorbed. Only the main shares of the kinetic energy are given.", "The remaining notes are on the crystal's structure and ground state.", "r²SCAN puts Cu's and Ag's filled d levels too high, so such a compound's gap is typically 0.8 to 1.5 eV too narrow, and can close."], "caution": "Some of these results are doubtful; see the notes after them.", "structure": {"cell": {"a": 3.243, "c": 12.524}, "sites": [["Ag", "2d", "1/3", "2/3", 0.246], ["Sc", "1a", 0, 0, 0], ["In", "1b", 0, 0, 0.5], ["O", "2d", "1/3", "2/3", 0.0805], ["O", "2d", "1/3", "2/3", 0.4126]], "relaxed_in": "r²SCAN", "starting_structure": "a calculated one from the Open Quantum Materials Database"}, "values": {"infrared_active_lines": 8, "strongest_line_cm-1": 324, "its_intensity_km_per_mol": 1783, "total_intensity_km_per_mol": 5203, "highest_polar_longitudinal_frequency_cm-1": 671, "lines": [{"frequency_cm-1": 30, "symmetry": "Eu (⊥ c)", "relative_intensity": 0, "raman_active": false, "kinetic_energy": "In 40%, O 29%, Sc 27%"}, {"frequency_cm-1": 62, "symmetry": "Eg", "relative_intensity": null, "raman_active": true, "kinetic_energy": "Ag 100%"}, {"frequency_cm-1": 88, "symmetry": "Eu (⊥ c)", "relative_intensity": 0, "raman_active": false, "kinetic_energy": "Ag 47%, Sc 25%"}, {"frequency_cm-1": 175, "symmetry": "A1g", "relative_intensity": null, "raman_active": true, "kinetic_energy": "Ag 93%"}, {"frequency_cm-1": 186, "symmetry": "A2u (∥ c)", "relative_intensity": 0, "raman_active": false, "kinetic_energy": "In 60%, Sc 19%"}, {"frequency_cm-1": 287, "symmetry": "A2u (∥ c)", "relative_intensity": 2, "raman_active": false, "kinetic_energy": "Sc 54%, Ag 33%"}, {"frequency_cm-1": 324, "symmetry": "Eu (⊥ c)", "relative_intensity": 100, "raman_active": false, "kinetic_energy": "O 62%, Sc 37%", "motion": "stretches Sc–O"}, {"frequency_cm-1": 351, "symmetry": "Eg", "relative_intensity": null, "raman_active": true, "kinetic_energy": "O 100%"}, {"frequency_cm-1": 368, "symmetry": "Eu (⊥ c)", "relative_intensity": 91, "raman_active": false, "kinetic_energy": "O 80%, In 19%"}, {"frequency_cm-1": 389, "symmetry": "Eg", "relative_intensity": null, "raman_active": true, "kinetic_energy": "O 100%", "motion": "stretches Sc–O"}, {"frequency_cm-1": 531, "symmetry": "A2u (∥ c)", "relative_intensity": 97, "raman_active": false, "kinetic_energy": "O 85%", "motion": "stretches Ag–O"}, {"frequency_cm-1": 624, "symmetry": "A1g", "relative_intensity": null, "raman_active": true, "kinetic_energy": "O 100%", "motion": "stretches Ag–O"}, {"frequency_cm-1": 635, "symmetry": "A2u (∥ c)", "relative_intensity": 2, "raman_active": false, "kinetic_energy": "O 84%", "motion": "stretches Ag–O and Sc–O"}, {"frequency_cm-1": 663, "symmetry": "A1g", "relative_intensity": null, "raman_active": true, "kinetic_energy": "O 94%", "motion": "stretches Ag–O"}]}, "ground_state": {"method": "r²SCAN", "program": "dft", "energy_above_hull_meV_per_atom": 3, "magnetic_order": "none"}, "notes_on_the_results": {"notes": ["The second strongest line, at 531 cm⁻¹, is 97% as strong as the strongest, so a small error could make them change places.", "The Born charges, as means over directions and each element's atoms, are 0.98 for Ag, 3.92 for Sc, 3.24 for In and −2.28 for O. A line's dipole needn't follow from the mean Born charges, since their principal values run from 0.52 to 1.90 for Ag."]}, "run_times": {"this_property": ["r²SCAN DFPT Γ-point phonons, permittivity and Born charges with their ground state (8 atoms, 225 k-points, further k-points of its own for the field's response): 25 s on 16 vCPUs (AMD EPYC)."]}}